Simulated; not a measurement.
{"formula": "BiMnO(AsO4)", "space_group": "P-1", "property": "infrared spectrum", "method": {"name": "r²SCAN+U (U = 1.7 eV on Mn), from the harmonic vibrations at Γ and the Born charges, with those charges from Berry phases, and with the electronic permittivity in HSE06", "program": "dft", "known_error": "In our tests of r²SCAN on 200 measured infrared and Raman lines of 41 crystals, half of the frequencies were within 1.6% and nine in ten within 7%, soft ones worst, but no intensity was compared with a measurement; none of those tests was on a magnet."}, "notes": ["In our tests HSE06's electronic permittivity was 5% below the measured one in MnO, and 7 to 25% below PBEsol+U's in four oxides.", "By symmetry, the optical modes are 24Ag, seen in Raman spectra alone; and 21Au, seen in infrared spectra alone.", "Only a few kinds of bond are examined in naming a mode's motion, so it may also stretch others.", "The lines are at their harmonic, transverse frequencies. Stability away from Γ wasn't calculated. Intensities are areas, averaged over directions and for a mole of the formula as it's written. A relative one has the largest as 100, and is null where symmetry forbids the line. Only the main shares of the kinetic energy are given.", "The values leave out spin–orbit coupling.", "The remaining notes are on the crystal's structure and ground state.", "In our tests on oxides of divalent Mn or Ni, the gap in r²SCAN with a U was mostly too narrow, by up to 1.8 eV.", "With spin–orbit coupling a gap in r²SCAN+U is usually too narrow, so it needn't be nearer the real one than the gap without.", "r²SCAN+U can choose the wrong magnetic order, or give one to a crystal that really has none."], "caution": "The crystal's structure or ground state is in some doubt; see the notes after the results.", "values": {"infrared_active_lines": 21, "strongest_line_cm-1": 763, "its_intensity_km_per_mol": 1047, "total_intensity_km_per_mol": 5729, "highest_polar_longitudinal_frequency_cm-1": 870, "lines": [{"frequency_cm-1": 61, "symmetry": "Ag", "relative_intensity": null, "raman_active": true, "kinetic_energy": "Bi 75%"}, {"frequency_cm-1": 83, "symmetry": "Ag", "relative_intensity": null, "raman_active": true, "kinetic_energy": "Bi 90%"}, {"frequency_cm-1": 96, "symmetry": "Au", "relative_intensity": 9, "raman_active": false, "kinetic_energy": "Bi 44%, O 28%, As 18%"}, {"frequency_cm-1": 103, "symmetry": "Ag", "relative_intensity": null, "raman_active": true, "kinetic_energy": "O 40%, As 40%", "motion": "shifts AsO₄ groups"}, {"frequency_cm-1": 112, "symmetry": "Au", "relative_intensity": 8, "raman_active": false, "kinetic_energy": "Bi 36%, Mn 24%, O 23%"}, {"frequency_cm-1": 112, "symmetry": "Ag", "relative_intensity": null, "raman_active": true, "kinetic_energy": "Mn 34%, As 27%, O 22%"}, {"frequency_cm-1": 130, "symmetry": "Ag", "relative_intensity": null, "raman_active": true, "kinetic_energy": "O 29%, Mn 26%, Bi 26%"}, {"frequency_cm-1": 134, "symmetry": "Au", "relative_intensity": 10, "raman_active": false, "kinetic_energy": "Bi 39%, O 28%, As 23%"}, {"frequency_cm-1": 145, "symmetry": "Ag", "relative_intensity": null, "raman_active": true, "kinetic_energy": "O 49%, As 20%, Mn 17%"}, {"frequency_cm-1": 155, "symmetry": "Au", "relative_intensity": 7, "raman_active": false, "kinetic_energy": "O 49%, Mn 45%"}, {"frequency_cm-1": 173, "symmetry": "Ag", "relative_intensity": null, "raman_active": true, "kinetic_energy": "Mn 45%, O 42%"}, {"frequency_cm-1": 181, "symmetry": "Ag", "relative_intensity": null, "raman_active": true, "kinetic_energy": "Bi 31%, O 29%, As 22%"}, {"frequency_cm-1": 181, "symmetry": "Au", "relative_intensity": 25, "raman_active": false, "kinetic_energy": "O 38%, Mn 37%, As 18%"}, {"frequency_cm-1": 192, "symmetry": "Au", "relative_intensity": 18, "raman_active": false, "kinetic_energy": "O 63%, Mn 29%"}, {"frequency_cm-1": 211, "symmetry": "Ag", "relative_intensity": null, "raman_active": true, "kinetic_energy": "Mn 46%, O 26%, As 17%"}, {"frequency_cm-1": 214, "symmetry": "Ag", "relative_intensity": null, "raman_active": true, "kinetic_energy": "O 68%, Mn 18%"}, {"frequency_cm-1": 217, "symmetry": "Au", "relative_intensity": 9, "raman_active": false, "kinetic_energy": "O 78%, Mn 16%", "motion": "turns AsO₄ groups"}, {"frequency_cm-1": 230, "symmetry": "Ag", "relative_intensity": null, "raman_active": true, "kinetic_energy": "O 63%, Mn 29%"}, {"frequency_cm-1": 233, "symmetry": "Au", "relative_intensity": 12, "raman_active": false, "kinetic_energy": "O 46%, Mn 46%"}, {"frequency_cm-1": 253, "symmetry": "Ag", "relative_intensity": null, "raman_active": true, "kinetic_energy": "O 76%, Mn 16%", "motion": "stretches Mn–O"}, {"frequency_cm-1": 258, "symmetry": "Au", "relative_intensity": 11, "raman_active": false, "kinetic_energy": "O 54%, Mn 29%, As 15%", "motion": "stretches Mn–O"}, {"frequency_cm-1": 293, "symmetry": "Au", "relative_intensity": 17, "raman_active": false, "kinetic_energy": "O 94%", "motion": "stretches Mn–O"}, {"frequency_cm-1": 303, "symmetry": "Ag", "relative_intensity": null, "raman_active": true, "kinetic_energy": "O 79%, Mn 17%", "motion": "stretches Mn–O"}, {"frequency_cm-1": 312, "symmetry": "Au", "relative_intensity": 22, "raman_active": false, "kinetic_energy": "O 71%, As 25%", "motion": "bends AsO₄ groups"}, {"frequency_cm-1": 332, "symmetry": "Ag", "relative_intensity": null, "raman_active": true, "kinetic_energy": "O 97%", "motion": "bends AsO₄ groups"}, {"frequency_cm-1": 358, "symmetry": "Ag", "relative_intensity": null, "raman_active": true, "kinetic_energy": "O 82%", "motion": "bends AsO₄ groups"}, {"frequency_cm-1": 367, "symmetry": "Au", "relative_intensity": 4, "raman_active": false, "kinetic_energy": "O 98%", "motion": "bends AsO₄ groups"}, {"frequency_cm-1": 387, "symmetry": "Au", "relative_intensity": 59, "raman_active": false, "kinetic_energy": "O 72%, As 24%", "motion": "bends AsO₄ groups"}, {"frequency_cm-1": 397, "symmetry": "Au", "relative_intensity": 5, "raman_active": false, "kinetic_energy": "O 87%", "motion": "bends AsO₄ groups"}, {"frequency_cm-1": 410, "symmetry": "Ag", "relative_intensity": null, "raman_active": true, "kinetic_energy": "O 84%", "motion": "bends AsO₄ groups"}, {"frequency_cm-1": 412, "symmetry": "Au", "relative_intensity": 56, "raman_active": false, "kinetic_energy": "O 84%", "motion": "bends AsO₄ groups"}, {"frequency_cm-1": 437, "symmetry": "Ag", "relative_intensity": null, "raman_active": true, "kinetic_energy": "O 84%", "motion": "bends AsO₄ groups"}, {"frequency_cm-1": 441, "symmetry": "Ag", "relative_intensity": null, "raman_active": true, "kinetic_energy": "O 88%", "motion": "bends AsO₄ groups"}, {"frequency_cm-1": 449, "symmetry": "Au", "relative_intensity": 6, "raman_active": false, "kinetic_energy": "O 91%", "motion": "stretches Mn–O and Bi–O"}, {"frequency_cm-1": 466, "symmetry": "Ag", "relative_intensity": null, "raman_active": true, "kinetic_energy": "O 94%", "motion": "stretches Bi–O"}, {"frequency_cm-1": 514, "symmetry": "Au", "relative_intensity": 65, "raman_active": false, "kinetic_energy": "O 94%", "motion": "stretches Bi–O"}, {"frequency_cm-1": 572, "symmetry": "Ag", "relative_intensity": null, "raman_active": true, "kinetic_energy": "O 98%", "motion": "stretches Bi–O and Mn–O"}, {"frequency_cm-1": 751, "symmetry": "Ag", "relative_intensity": null, "raman_active": true, "kinetic_energy": "O 81%, As 19%", "motion": "stretches As–O antisymmetrically"}, {"frequency_cm-1": 763, "symmetry": "Au", "relative_intensity": 100, "raman_active": false, "kinetic_energy": "O 82%, As 18%", "motion": "stretches As–O antisymmetrically"}, {"frequency_cm-1": 768, "symmetry": "Ag", "relative_intensity": null, "raman_active": true, "kinetic_energy": "O 81%, As 18%", "motion": "stretches As–O antisymmetrically"}, {"frequency_cm-1": 787, "symmetry": "Au", "relative_intensity": 37, "raman_active": false, "kinetic_energy": "O 86%", "motion": "stretches As–O"}, {"frequency_cm-1": 812, "symmetry": "Au", "relative_intensity": 42, "raman_active": false, "kinetic_energy": "O 87%", "motion": "stretches As–O"}, {"frequency_cm-1": 814, "symmetry": "Ag", "relative_intensity": null, "raman_active": true, "kinetic_energy": "O 89%", "motion": "stretches As–O"}, {"frequency_cm-1": 824, "symmetry": "Ag", "relative_intensity": null, "raman_active": true, "kinetic_energy": "O 90%", "motion": "stretches As–O"}, {"frequency_cm-1": 828, "symmetry": "Au", "relative_intensity": 26, "raman_active": false, "kinetic_energy": "O 89%", "motion": "stretches As–O"}]}, "structure": {"cell": {"a": 5.383, "b": 6.922, "c": 6.917, "alpha": 109.42, "beta": 96.45, "gamma": 109.05}, "sites": [["Bi", "2i", 0.0881, 0.027, 0.2565], ["Mn", "2i", 0.3269, 0.7159, 0.8669], ["As", "2i", 0.3489, 0.6193, 0.3224], ["O", "2i", 0.0967, 0.3752, 0.2828], ["O", "2i", 0.2218, 0.7245, 0.1637], ["O", "2i", 0.2637, 0.0469, 0.003], ["O", "2i", 0.3679, 0.407, 0.7397], ["O", "2i", 0.429, 0.7917, 0.5819]], "relaxed_in": "r²SCAN+U (U = 1.7 eV on Mn)", "starting_structure": "a calculated one from the Materials Project"}, "ground_state": {"method": "r²SCAN+U", "program": "dft", "energy_above_hull_meV_per_atom": 0, "magnetic_order": "antiferromagnetic"}, "notes_on_the_results": {"notes": ["The Born charges, as means over directions and each element's atoms, are 4.07 for Bi, 2.52 for Mn, 3.75 for As and −2.07 for O. A line's dipole needn't follow from the mean Born charges, since their principal values run from 3.00 to 4.99 for Bi and from −3.61 to −1.06 for O.", "The remaining notes are on the crystal's structure and ground state.", "The ground state's band edges weren't searched for again with spin–orbit coupling, so its gap with that may be too wide."]}, "run_times": {"this_property": ["r²SCAN+U finite-difference Γ-point phonons with their ground state (32 atoms, 48 k-points, spin-polarised): 39 min on 16 vCPUs (AMD EPYC).", "r²SCAN+U single point with Berry-phase polarisation, 49 runs (32 atoms, 80 k-points, spin-polarised): 43 to 96 s each on 16 vCPUs (AMD EPYC), summing to 61 min.", "HSE06 single point (32 atoms, 12 k-points, spin-polarised): 88 s on 16 vCPUs (AMD EPYC).", "HSE06 DFPT permittivity and Born charges with their ground state (32 atoms, 12 k-points, further k-points of its own for the field's response, spin-polarised): 12 min on 32 vCPUs (AMD EPYC).", "Together these used 33 vCPU-hours."]}}